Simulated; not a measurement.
{"material": "amorphous SiO₂/largely crystalline HfO₂ with an oxide layer of Ga, at 10.9×10¹⁴ cations/cm²", "family": "thinner and thicker dipole layers between amorphous silica and largely crystalline hafnia", "design": {"dopant": "Ga", "codopant": null, "share": 50, "cations": 12}, "added_cations_1e14_per_cm2": {"Ga": 10.88}, "method": "Learned potentials made this structure. NEP89 quenched the two films, and PET-MAD relaxed them, and then, with every mass set to 25 u, melted the middle of the stack at 5000 K, held it at 3200 K for 4.5 ps, cooled it to 1400 K in 9 ps and then to 100 K, and relaxed it. r²SCAN at 500 eV (PAW, Γ point, dipole correction) then relaxed it for up to 12 steps, towards 0.12 eV/Å. Atoms tagged 0 stayed where the potentials put them, and those tagged 2 moved as one body. The undoped stacks' and crystalline oxides' values were calculated beforehand in the DFT code, with the same PAW files. A threshold shift is the vacuum step of a blank, which is the same stack with a layer of HfO₂, less this stack's. The blank's layer has as many cations as this one. What HSE06 adds to the blank is taken from a blank with eight. No cell was tested for whether bonds still join the silica to the hafnia.", "check_against_measurements": "At this dose the method failed its check. With La, Al and Y, mean shifts from the blank were 0.37 V off, where predicting no shift gives 0.29, though the three came out in the measured order. From the stack with no layer, which wasn't the check's zero, they were 0.20 V off. The measured values were interpolated or scaled from other doses, and the other elements and quantities are unchecked at this one. No measured shift was compared for Ga.", "limits": "There is no silicon channel, gate metal or fixed charge, and the layer was put at the interface by hand. The potentials have no explicit long-range electrostatics. PET-MAD's energies favour large dipoles more than r²SCAN's do, so it probably exaggerates differences between layers. The slab's free faces can set its gap. The melt's height is fixed by an assumed volume for each oxide, which the added thickness mostly repeats.", "note": "This is one small glass. Its step scatters from glass to glass by 0.6 to 1.2 V, depending on the layer, so only the mean of many is a prediction. A state's shares are as the DFT code divides it among the atoms, and another division would give other shares.", "zero_of_the_shifts": "The blank only adds HfO₂ to HfO₂, which should shift nothing, yet its vacuum step lies 0.41 ± 0.05 V from that of the stack with no layer, for an unknown cause. So the zero of these shifts is unsure by about that much, and those from the blank were mostly more negative than the measured ones.", "threshold_shift_of_all_cells_V": {"mean": 0.132, "standard_error": 0.076, "cells": 128, "mean_from_the_stack_with_no_layer": 0.542}, "r2SCAN": {"vacuum_step_hafnia_less_silica_eV": -0.722, "slab_gap_eV": 3.448, "highest_filled_state_shares": {"Si": 0.0, "O": 0.95, "Hf": 0.05, "Ga": 0.0}, "lowest_empty_state_shares": {"Si": 0.03, "O": 0.56, "Hf": 0.1, "Ga": 0.3}, "threshold_shift_V": -0.593, "largest_force_left_eV_per_angstrom": 0.118, "dopants": {"Ga": {"effective_coordination_number": 4.29, "oxygen_bond_angstrom": 1.886, "share_of_its_oxygens_on_Si": 0.25, "share_of_its_oxygens_on_Hf": 0.59}}, "Si_O_Si_bridges": 44, "oxygens_on_one_Si": 8, "O_O_bonds": 0}, "structure_from_the_learned_potentials": {"cell_angstrom": [10.5, 10.5, 30.0], "elements": "Si Si Si Si O Si O O O O O O O O Si O Si O O O O Si Si O Si O Si Si O Si O Si O O Si O O Si Si O Si O O O Si O Si O O O O O O O O Si O O O Si O O O O O O Si O O O Si O O O O Hf Hf Hf O O Hf O Hf O Hf O O Hf O O Hf Hf O O Hf Hf O O Hf Hf O O O O Hf O O Hf O Hf O O Hf O O O O O O O Hf O O O O Hf Hf O O O O O Hf Hf O O O O O O O O Hf Hf Ga O O O O O O Ga O Ga Ga O O Ga Ga O O Ga Ga O O Ga O O O Ga O O Ga Ga", "tags": "101101010100101010011001100100000010100100011100110111110010110101011110122222222111122111122121111111221112212121212212111211212211122212122222111111111111111111111111111111", "positions_angstrom": [[5.338, 1.211, 11.249], [0.029, 0.477, 6.484], [5.963, 4.457, 13.52], [1.686, 0.345, 10.014], [0.359, 4.674, 5.845], [8.444, 3.363, 11.773], [9.82, 3.483, 7.867], [8.711, 1.793, 12.12], [0.684, 6.24, 8.055], [7.12, 3.881, 12.508], [0.181, 1.954, 5.833], [3.672, 9.9, 8.137], [10.486, 7.185, 10.674], [10.15, 7.222, 5.856], [4.847, 3.781, 9.731], [7.643, 7.976, 5.934], [10.399, 6.012, 9.483], [6.54, 6.491, 7.732], [8.519, 3.264, 5.564], [5.394, 10.475, 10.213], [1.687, 8.409, 12.571], [5.299, 6.483, 8.744], [2.772, 0.63, 7.535], [3.432, 2.234, 14.751], [9.624, 0.51, 11.646], [7.267, 3.893, 7.787], [9.726, 9.904, 9.005], [3.38, 3.259, 12.09], [4.418, 3.445, 8.236], [9.18, 8.419, 6.361], [9.658, 9.838, 5.685], [4.358, 3.107, 6.665], [4.987, 6.878, 5.653], [2.139, 1.494, 8.763], [0.75, 4.486, 11.836], [1.559, 10.446, 6.693], [4.369, 8.659, 13.295], [0.732, 6.16, 6.425], [6.57, 6.749, 6.144], [4.942, 7.965, 9.495], [3.713, 6.039, 6.316], [9.44, 8.628, 7.98], [3.912, 6.239, 7.92], [5.722, 2.557, 10.423], [4.258, 9.46, 9.592], [2.707, 10.315, 14.223], [8.556, 4.02, 8.741], [9.779, 0.637, 7.929], [3.882, 1.632, 12.033], [1.26, 5.85, 12.518], [2.232, 6.563, 5.923], [0.67, 0.927, 11.196], [5.535, 5.262, 9.798], [9.407, 9.936, 18.914], [8.352, 3.308, 10.158], [0.527, 7.286, 12.278], [7.074, 5.351, 5.494], [8.817, 5.601, 9.064], [9.744, 4.141, 12.321], [9.993, 3.36, 6.256], [0.626, 4.722, 10.223], [2.983, 9.973, 10.536], [3.708, 4.437, 5.968], [0.78, 9.665, 9.386], [3.584, 1.677, 6.576], [1.798, 3.356, 12.392], [7.146, 3.866, 6.162], [3.476, 3.802, 10.574], [2.622, 7.727, 14.99], [8.91, 10.303, 10.327], [2.79, 8.733, 13.749], [5.812, 2.971, 5.932], [0.561, 10.388, 20.934], [0.715, 6.591, 24.454], [7.719, 6.59, 24.447], [4.218, 10.472, 22.976], [5.968, 2.636, 24.077], [7.718, 10.473, 22.978], [5.968, 4.107, 22.684], [9.47, 6.635, 22.491], [9.467, 2.636, 24.083], [5.483, 0.67, 15.341], [3.163, 0.523, 18.903], [2.359, 4.896, 19.074], [0.708, 9.132, 19.399], [5.969, 6.634, 22.491], [9.468, 4.107, 22.692], [6.109, 2.179, 19.701], [0.391, 0.768, 15.545], [2.736, 9.072, 19.552], [7.577, 7.645, 17.485], [7.718, 5.221, 22.974], [7.714, 3.784, 24.504], [0.68, 4.934, 20.96], [0.718, 5.223, 22.979], [9.724, 5.316, 16.582], [3.53, 1.07, 17.05], [4.874, 7.701, 20.119], [2.17, 3.553, 20.564], [4.921, 2.618, 16.144], [8.731, 9.132, 16.249], [9.924, 4.342, 18.401], [2.464, 1.387, 22.494], [2.467, 9.36, 22.693], [9.364, 0.987, 20.351], [5.711, 7.526, 16.027], [6.243, 6.116, 18.09], [0.716, 10.474, 22.979], [5.97, 1.384, 22.494], [6.067, 5.906, 20.156], [2.464, 6.638, 22.496], [8.01, 2.356, 19.954], [4.218, 5.222, 22.975], [0.825, 7.218, 19.933], [4.22, 6.588, 24.449], [3.285, 6.968, 17.809], [9.467, 9.358, 22.688], [4.219, 3.781, 24.502], [5.024, 0.294, 19.915], [5.969, 9.356, 22.687], [6.298, 9.202, 19.984], [7.679, 10.383, 20.885], [7.955, 0.985, 15.182], [0.717, 1.341, 24.454], [5.71, 4.012, 19.602], [9.668, 5.792, 19.95], [2.468, 2.635, 24.079], [7.464, 7.622, 19.65], [7.716, 9.032, 24.504], [0.715, 9.033, 24.505], [1.23, 0.551, 18.35], [4.075, 4.522, 16.648], [2.94, 6.906, 19.947], [2.466, 7.886, 24.081], [4.218, 9.03, 24.503], [0.718, 3.784, 24.507], [1.169, 5.802, 16.456], [7.718, 1.341, 24.453], [4.04, 5.409, 20.886], [4.217, 1.339, 24.448], [2.468, 4.108, 22.69], [9.467, 1.387, 22.497], [5.968, 7.884, 24.077], [9.467, 7.885, 24.077], [2.336, 4.58, 17.28], [9.447, 3.752, 15.463], [0.803, 8.728, 17.304], [3.45, 2.303, 19.731], [9.291, 10.109, 12.935], [6.048, 6.037, 13.597], [9.26, 6.693, 18.142], [4.811, 6.234, 16.959], [8.399, 6.607, 15.762], [4.308, 0.685, 13.897], [1.929, 7.524, 16.61], [6.176, 1.859, 17.644], [0.527, 2.455, 20.056], [5.677, 7.704, 14.176], [6.83, 0.339, 16.623], [9.864, 7.401, 13.375], [1.513, 2.966, 16.927], [0.215, 2.582, 18.226], [7.592, 0.096, 13.575], [9.352, 1.552, 17.472], [6.05, 0.771, 12.672], [2.115, 1.371, 15.812], [7.897, 5.297, 20.805], [6.075, 3.639, 14.928], [6.646, 9.509, 17.945], [10.108, 10.233, 17.059], [7.184, 8.8, 13.952], [4.476, 4.053, 12.938], [8.77, 8.071, 14.621], [9.43, 1.995, 15.629]]}, "structure_after_r2SCAN": {"cell_angstrom": [10.5, 10.5, 30.0], "elements": "Si Si Si Si O Si O O O O O O O O Si O Si O O O O Si Si O Si O Si Si O Si O Si O O Si O O Si Si O Si O O O Si O Si O O O O O O O O Si O O O Si O O O O O O Si O O O Si O O O O Hf Hf Hf O O Hf O Hf O Hf O O Hf O O Hf Hf O O Hf Hf O O Hf Hf O O O O Hf O O Hf O Hf O O Hf O O O O O O O Hf O O O O Hf Hf O O O O O Hf Hf O O O O O O O O Hf Hf Ga O O O O O O Ga O Ga Ga O O Ga Ga O O Ga Ga O O Ga O O O Ga O O Ga Ga", "tags": "101101010100101010011001100100000010100100011100110111110010110101011110122222222111122111122121111111221112212121212212111211212211122212122222111111111111111111111111111111", "positions_angstrom": [[5.359, 1.235, 11.107], [0.029, 0.477, 6.484], [5.986, 4.414, 13.412], [1.712, 0.327, 10.002], [0.359, 4.674, 5.845], [8.504, 3.35, 11.741], [9.82, 3.483, 7.867], [8.814, 1.794, 12.129], [0.684, 6.24, 8.055], [7.166, 3.889, 12.403], [0.181, 1.954, 5.833], [3.672, 9.9, 8.137], [10.476, 7.158, 10.594], [10.15, 7.222, 5.856], [4.824, 3.807, 9.722], [7.643, 7.976, 5.934], [10.404, 5.971, 9.454], [6.54, 6.491, 7.732], [8.519, 3.264, 5.564], [5.423, 10.5, 10.074], [1.708, 8.417, 12.305], [5.299, 6.483, 8.744], [2.772, 0.63, 7.535], [3.512, 2.111, 14.489], [9.692, 0.492, 11.644], [7.267, 3.893, 7.787], [9.726, 9.904, 9.005], [3.385, 3.18, 12.058], [4.418, 3.445, 8.236], [9.18, 8.419, 6.361], [9.658, 9.838, 5.685], [4.358, 3.107, 6.665], [4.987, 6.878, 5.653], [2.139, 1.494, 8.763], [0.803, 4.458, 11.771], [1.559, 10.446, 6.693], [4.406, 8.845, 12.964], [0.732, 6.16, 6.425], [6.57, 6.749, 6.144], [4.951, 7.96, 9.487], [3.713, 6.039, 6.316], [9.44, 8.628, 7.98], [3.912, 6.239, 7.92], [5.746, 2.597, 10.336], [4.276, 9.452, 9.571], [2.649, 10.231, 14.072], [8.556, 4.02, 8.741], [9.779, 0.637, 7.929], [3.876, 1.568, 11.862], [1.35, 5.839, 12.389], [2.232, 6.563, 5.923], [0.727, 0.906, 11.198], [5.523, 5.276, 9.804], [9.324, 9.748, 18.328], [8.4, 3.255, 10.13], [0.581, 7.254, 12.143], [7.074, 5.351, 5.494], [8.817, 5.601, 9.064], [9.786, 4.174, 12.258], [9.993, 3.36, 6.256], [0.646, 4.679, 10.158], [3.008, 9.952, 10.512], [3.708, 4.437, 5.968], [0.784, 9.662, 9.377], [3.584, 1.677, 6.576], [1.806, 3.314, 12.372], [7.146, 3.866, 6.162], [3.45, 3.789, 10.551], [2.84, 7.563, 14.558], [8.931, 10.324, 10.327], [2.824, 8.725, 13.451], [5.812, 2.971, 5.932], [0.533, 10.174, 20.288], [0.699, 6.331, 23.833], [7.703, 6.33, 23.826], [4.202, 10.212, 22.355], [5.952, 2.376, 23.456], [7.702, 10.214, 22.357], [5.952, 3.847, 22.063], [9.454, 6.375, 21.87], [9.451, 2.376, 23.462], [5.496, 0.467, 15.101], [3.033, 0.343, 18.573], [2.269, 4.769, 18.47], [0.606, 8.876, 18.77], [5.953, 6.374, 21.87], [9.452, 3.847, 22.072], [6.047, 1.926, 19.466], [0.319, 0.785, 15.122], [2.641, 8.81, 18.971], [7.499, 7.583, 17.149], [7.702, 4.962, 22.353], [7.698, 3.524, 23.883], [0.624, 4.713, 20.359], [0.702, 4.964, 22.358], [9.68, 5.394, 16.144], [3.521, 1.019, 16.784], [4.768, 7.407, 19.631], [2.244, 3.451, 19.961], [4.993, 2.453, 15.946], [8.478, 9.263, 15.872], [9.802, 4.379, 17.933], [2.448, 1.127, 21.873], [2.451, 9.1, 22.072], [9.35, 0.842, 19.681], [5.655, 7.57, 15.679], [6.237, 5.954, 17.569], [0.7, 10.214, 22.359], [5.954, 1.124, 21.873], [6.008, 5.627, 19.596], [2.448, 6.378, 21.875], [7.944, 2.207, 19.683], [4.202, 4.962, 22.354], [0.781, 7.055, 19.522], [4.204, 6.329, 23.828], [3.235, 6.809, 17.287], [9.451, 9.098, 22.067], [4.203, 3.521, 23.881], [4.772, -0.044, 19.748], [5.953, 9.096, 22.066], [6.16, 8.954, 19.655], [7.642, 10.196, 20.281], [7.877, 1.096, 14.899], [0.701, 1.081, 23.833], [5.729, 3.736, 19.013], [9.588, 5.746, 19.547], [2.452, 2.376, 23.459], [7.376, 7.395, 19.286], [7.7, 8.772, 23.883], [0.699, 8.774, 23.884], [1.228, 0.183, 17.693], [4.087, 4.406, 16.19], [2.857, 6.709, 19.435], [2.45, 7.626, 23.46], [4.202, 8.771, 23.882], [0.702, 3.524, 23.886], [1.139, 5.703, 15.884], [7.702, 1.081, 23.832], [3.954, 5.063, 20.28], [4.201, 1.079, 23.828], [2.452, 3.848, 22.07], [9.451, 1.127, 21.876], [5.952, 7.624, 23.456], [9.451, 7.625, 23.456], [2.327, 4.495, 16.669], [9.402, 3.766, 15.148], [0.592, 8.47, 16.62], [3.558, 2.137, 19.326], [9.327, 10.05, 12.889], [5.971, 6.007, 13.416], [9.258, 6.734, 17.76], [4.791, 6.148, 16.452], [8.325, 6.681, 15.39], [4.318, 0.519, 13.692], [1.927, 7.406, 16.086], [6.203, 1.561, 17.399], [0.639, 2.236, 19.433], [5.653, 7.735, 13.849], [6.901, 0.118, 16.327], [9.983, 7.367, 13.292], [1.47, 2.879, 16.472], [0.123, 2.745, 17.758], [7.566, 0.118, 13.38], [9.361, 1.532, 17.187], [6.105, 0.823, 12.478], [2.103, 1.263, 15.511], [7.827, 5.043, 20.25], [6.157, 3.571, 14.786], [6.49, 9.325, 17.669], [10.124, 10.192, 16.575], [7.148, 8.784, 13.508], [4.518, 3.978, 12.834], [8.713, 8.148, 14.274], [9.385, 2.013, 15.311]]}, "run_times": ["melt and quench of 2 cells with the learned potential PET-MAD, 64 runs (174 atoms): 2,351 to 6,699 s each on 4 vCPUs (AMD EPYC, Intel Xeon).", "r²SCAN relaxation, 128 runs (174 atoms): 99 to 1,350 s each on 16 vCPUs (AMD EPYC, Intel Xeon).", "HSE06 single point, 4 runs (174 atoms): 418 to 975 s each on 16 vCPUs (AMD EPYC, Intel Xeon)."]}